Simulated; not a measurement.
{"formula": "FeNiPt", "space_group": "Amm2", "property": "band gap", "method": {"name": "HSE06, without phonons or spin–orbit coupling", "program": "dft", "known_error": "In our tests HSE06 closed several narrow gaps, of up to 0.3 eV, and an optical one of 0.75 eV. A zero can also be false where the real crystal has a lower symmetry."}, "notes": ["The remaining notes are on the crystal's structure and ground state.", "r²SCAN puts the magnetic metals Cr, Fe and Co too low in energy beside many of their compounds, so one that has been made can seem unstable, most of all where that element is among its competing phases.", "r²SCAN can give a metal moments that are too large, or that the real one lacks, and can choose the wrong order."], "values": {"band_gap_eV": 0.0}, "structure": {"cell": {"a": 3.783, "b": 3.625, "c": 11.228}, "sites": [["Fe", "2a", 0, 0, 0], ["Fe", "2b", 0.5, 0, 0.1752], ["Ni", "2a", 0, 0, 0.3458], ["Ni", "2b", 0.5, 0, 0.5087], ["Pt", "2a", 0, 0, 0.6663], ["Pt", "2b", 0.5, 0, 0.8443]], "relaxed_in": "r²SCAN", "starting_structure": "a calculated one from the Alexandria database"}, "ground_state": {"method": "r²SCAN", "program": "dft", "energy_above_hull_meV_per_atom": 36, "band_gap_eV": 0.0, "band_gap_with_spin_orbit_eV": 0.0, "magnetic_order": "ferromagnetic"}, "notes_on_the_results": {"notes": ["Neither spin has a gap at the Fermi level in HSE06."]}, "run_times": {"this_property": ["HSE06 single point with band energies (6 atoms, 300 k-points, bands at 14 k-points, spin-polarised): 76 s on 16 vCPUs (AMD EPYC).", "HSE06 single point (6 atoms, 300 k-points, spin-polarised): 65 s on 16 vCPUs (AMD EPYC).", "Together these used 38 vCPU-minutes."]}}